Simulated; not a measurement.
{"material": "amorphous Y₀.₇La₀.₃O₁.₅ on GaN", "family": "amorphous insulators on GaN and silicon carbide", "design": {"channel": "GaN", "host": "Y", "guest": "La", "share": 0.3, "nitrogen": 0}, "what": "one periodic stack of amorphous Y₀.₇La₀.₃O₁.₅ and GaN(0001), with two interfaces", "formula": "Ga120La12Y28H18N120O69", "method": "Quenched from the melt with the learned potential PET-MAD, and partly relaxed in r²SCAN with the channel's inner planes held. The barriers use this stack's line-up, HSE06 edges for the channel, and dielectric-dependent PBE0 edges for the vibrating glass. The channel is two mirrored halves, whose backs are capped with hydrogen and face each other across a gap.", "check_against_measurements": {"summary": "Barriers for holes were compared with 18 photoemission values from three groups, mostly of simple oxides on GaN. A change of insulator within one group's values was 0.63 eV off, against 1.03 eV for predicting no change, but among the metal oxides alone it was hardly better than predicting no change. Barriers for electrons failed the same check (1.6 eV off, no better than no change), and oxynitrides, the interface's own dipole and the other properties are unchecked.", "properties": {"barrier for holes": {"bar": "missed, with an error in a change of 0.63 eV, where 0.5 was allowed and predicting no change gives 1.03", "least_change_taken_as_resolved": "0.65 eV"}}, "failed": {"barrier for electrons": "an error in a change of 1.63 eV, against a bar of 0.50 and 1.60 for predicting no change"}}, "known_limit": "Against 12 measured cases on GaN and SiC, ten of this method's conduction edges were within about 0.8 eV, as often high as low. MgO's was about 3 eV too low, and that of an oxide of Al and Ti 1.5 eV too high. So a change in the barrier for electrons between insulators was no better than predicting none.", "caveats": ["By our own rule, a cell is partly crystallised if its cations' strongest Bragg peak is over half a perfect crystal's. Glassy ones have 0.15 to 0.4 of it, and some lie between.", "The hybrid's gaps of these glasses can miss those of real films by about 2 eV either way. Silica's is 9.9 eV against a measured 8.9 (Afanas'ev and Stesmans, 2000), and MgO's barriers on GaN are 2.3 eV for holes and 0.1 for electrons, against a measured 1.2 and 2.8 (Supardan and colleagues, 2019)."], "quench_ps": 13.8, "partly_crystallised": false, "strongest_bragg_peak_of_the_cations": 0.395, "barriers_ev": {"electrons": 1.729, "holes": 0.547}, "r2scan_gap_at_one_k_point_ev": 1.933, "largest_force_left_ev_angstrom": 0.336, "structure_from_learned_potential": {"lattice_angstrom": [[9.567, 5.524, 0.0], [-9.567, 5.524, 0.0], [0.0, 0.0, 46.74]], "sites_fractional": [["Ga", 0.9954, 0.4991, 0.6014], ["Ga", 0.1708, 0.8323, 0.5878], ["Ga", 0.0038, 0.0075, 0.6], ["Ga", 0.1717, 0.3385, 0.6058], ["Ga", 0.3366, 0.6662, 0.6025], ["Ga", 0.3283, 0.1629, 0.6021], ["Ga", 0.5103, 0.5019, 0.6044], ["Ga", 0.6667, 0.8368, 0.5993], ["Ga", 0.498, 0.9985, 0.6001], ["Ga", 0.6593, 0.3254, 0.5994], ["Ga", 0.8412, 0.6776, 0.6001], ["Ga", 0.8347, 0.1674, 0.5927], ["N", 0.1664, 0.6613, 0.5863], ["N", 0.3358, 0.0032, 0.5846], ["N", 0.1686, 0.1741, 0.5875], ["N", 0.3389, 0.5003, 0.5893], ["N", 0.4974, 0.832, 0.5862], ["N", 0.4945, 0.3298, 0.5872], ["N", 0.6712, 0.6709, 0.5871], ["N", 0.8365, 0.0015, 0.5852], ["N", 0.6658, 0.1625, 0.5852], ["N", 0.8293, 0.5009, 0.5874], ["N", 0.006, 0.8411, 0.5848], ["N", 0.0039, 0.3361, 0.5877], ["Ga", 0.1673, 0.6623, 0.5436], ["Ga", 0.3371, 0.0045, 0.543], ["Ga", 0.1678, 0.1689, 0.5457], ["Ga", 0.3347, 0.4992, 0.5467], ["Ga", 0.4991, 0.8326, 0.5449], ["Ga", 0.4986, 0.3337, 0.5455], ["Ga", 0.6659, 0.6659, 0.5453], ["Ga", 0.8334, 0.9985, 0.5435], ["Ga", 0.6653, 0.1663, 0.5435], ["Ga", 0.8325, 0.5001, 0.5453], ["Ga", 0.9975, 0.8341, 0.5429], ["Ga", 0.0034, 0.3353, 0.5447], ["N", 0.0, 0.5, 0.531], ["N", 0.1667, 0.8333, 0.531], ["N", 0.0, 0.0, 0.531], ["N", 0.1667, 0.3333, 0.531], ["N", 0.3333, 0.6667, 0.531], ["N", 0.3333, 0.1667, 0.531], ["N", 0.5, 0.5, 0.531], ["N", 0.6667, 0.8333, 0.531], ["N", 0.5, 0.0, 0.531], ["N", 0.6667, 0.3333, 0.531], ["N", 0.8333, 0.6667, 0.531], ["N", 0.8333, 0.1667, 0.531], ["Ga", 0.0, 0.5, 0.4892], ["Ga", 0.1667, 0.8333, 0.4892], ["Ga", 0.0, 0.0, 0.4892], ["Ga", 0.1667, 0.3333, 0.4892], ["Ga", 0.3333, 0.6667, 0.4892], ["Ga", 0.3333, 0.1667, 0.4892], ["Ga", 0.5, 0.5, 0.4892], ["Ga", 0.6667, 0.8333, 0.4892], ["Ga", 0.5, 0.0, 0.4892], ["Ga", 0.6667, 0.3333, 0.4892], ["Ga", 0.8333, 0.6667, 0.4892], ["Ga", 0.8333, 0.1667, 0.4892], ["N", 0.1667, 0.6667, 0.4755], ["N", 0.3333, 1.0, 0.4755], ["N", 0.1667, 0.1667, 0.4755], ["N", 0.3333, 0.5, 0.4755], ["N", 0.5, 0.8333, 0.4755], ["N", 0.5, 0.3333, 0.4755], ["N", 0.6667, 0.6667, 0.4755], ["N", 0.8333, 1.0, 0.4755], ["N", 0.6667, 0.1667, 0.4755], ["N", 0.8333, 0.5, 0.4755], ["N", 0.0, 0.8333, 0.4755], ["N", 1.0, 0.3333, 0.4755], ["Ga", 0.1667, 0.6667, 0.4336], ["Ga", 0.3333, 1.0, 0.4336], ["Ga", 0.1667, 0.1667, 0.4336], ["Ga", 0.3333, 0.5, 0.4336], ["Ga", 0.5, 0.8333, 0.4336], ["Ga", 0.5, 0.3333, 0.4336], ["Ga", 0.6667, 0.6667, 0.4336], ["Ga", 0.8333, 1.0, 0.4336], ["Ga", 0.6667, 0.1667, 0.4336], ["Ga", 0.8333, 0.5, 0.4336], ["Ga", 0.0, 0.8333, 0.4336], ["Ga", 1.0, 0.3333, 0.4336], ["N", 0.0, 0.5, 0.4199], ["N", 0.1667, 0.8333, 0.4199], ["N", 0.0, 0.0, 0.4199], ["N", 0.1667, 0.3333, 0.4199], ["N", 0.3333, 0.6667, 0.4199], ["N", 0.3333, 0.1667, 0.4199], ["N", 0.5, 0.5, 0.4199], ["N", 0.6667, 0.8333, 0.4199], ["N", 0.5, 0.0, 0.4199], ["N", 0.6667, 0.3333, 0.4199], ["N", 0.8333, 0.6667, 0.4199], ["N", 0.8333, 0.1667, 0.4199], ["Ga", 0.0, 0.5, 0.378], ["Ga", 0.1667, 0.8333, 0.378], ["Ga", 0.0, 0.0, 0.378], ["Ga", 0.1667, 0.3333, 0.378], ["Ga", 0.3333, 0.6667, 0.378], ["Ga", 0.3333, 0.1667, 0.378], ["Ga", 0.5, 0.5, 0.378], ["Ga", 0.6667, 0.8333, 0.378], ["Ga", 0.5, 0.0, 0.378], ["Ga", 0.6667, 0.3333, 0.378], ["Ga", 0.8333, 0.6667, 0.378], ["Ga", 0.8333, 0.1667, 0.378], ["N", 0.1667, 0.6667, 0.3643], ["N", 0.3333, 1.0, 0.3643], ["N", 0.1667, 0.1667, 0.3643], ["N", 0.3333, 0.5, 0.3643], ["N", 0.5, 0.8333, 0.3643], ["N", 0.5, 0.3333, 0.3643], ["N", 0.6667, 0.6667, 0.3643], ["N", 0.8333, 1.0, 0.3643], ["N", 0.6667, 0.1667, 0.3643], ["N", 0.8333, 0.5, 0.3643], ["N", 0.0, 0.8333, 0.3643], ["N", 1.0, 0.3333, 0.3643], ["H", 0.3333, 1.0, 0.3425], ["H", 0.1667, 0.1667, 0.3425], ["H", 0.3333, 0.5, 0.3425], ["H", 0.5, 0.8333, 0.3425], ["H", 0.6667, 0.6667, 0.3425], ["H", 0.6667, 0.1667, 0.3425], ["H", 0.8333, 0.5, 0.3425], ["H", 0.0, 0.8333, 0.3425], ["H", 1.0, 0.3333, 0.3425], ["Ga", 0.9986, 0.4975, 0.0018], ["Ga", 0.1725, 0.8374, 0.0108], ["Ga", 0.9986, 0.9962, 0.9974], ["Ga", 0.1776, 0.3277, 0.001], ["Ga", 0.3286, 0.6632, 1.0], ["Ga", 0.3347, 0.1612, 0.9994], ["Ga", 0.5033, 0.512, 0.9976], ["Ga", 0.6768, 0.8374, 0.9981], ["Ga", 0.5125, 0.9977, 0.999], ["Ga", 0.6608, 0.3338, 0.9982], ["Ga", 0.8367, 0.6617, 0.997], ["Ga", 0.8477, 0.1783, 0.0006], ["N", 0.1661, 0.6665, 0.0154], ["N", 0.3456, 0.0003, 0.0148], ["N", 0.1662, 0.1563, 0.0138], ["N", 0.3357, 0.5021, 0.014], ["N", 0.503, 0.8276, 0.0126], ["N", 0.4956, 0.3367, 0.0122], ["N", 0.6764, 0.6707, 0.0125], ["N", 0.8389, 0.0043, 0.0133], ["N", 0.672, 0.171, 0.0126], ["N", 0.8295, 0.4961, 0.0134], ["N", 0.0001, 0.8308, 0.013], ["N", 0.0152, 0.3407, 0.0154], ["Ga", 0.1668, 0.6639, 0.0572], ["Ga", 0.3381, 0.0034, 0.0569], ["Ga", 0.166, 0.1648, 0.0554], ["Ga", 0.334, 0.5001, 0.0555], ["Ga", 0.5009, 0.8325, 0.0548], ["Ga", 0.4998, 0.3348, 0.0545], ["Ga", 0.6677, 0.6671, 0.0545], ["Ga", 0.8339, 0.0004, 0.055], ["Ga", 0.6679, 0.1681, 0.0549], ["Ga", 0.832, 0.4996, 0.0552], ["Ga", 0.9962, 0.8329, 0.056], ["Ga", 0.0021, 0.3339, 0.0562], ["N", 0.0, 0.5, 0.0693], ["N", 0.1667, 0.8333, 0.0693], ["N", 0.0, 0.0, 0.0693], ["N", 0.1667, 0.3333, 0.0693], ["N", 0.3333, 0.6667, 0.0693], ["N", 0.3333, 0.1667, 0.0693], ["N", 0.5, 0.5, 0.0693], ["N", 0.6667, 0.8333, 0.0693], ["N", 0.5, 0.0, 0.0693], ["N", 0.6667, 0.3333, 0.0693], ["N", 0.8333, 0.6667, 0.0693], ["N", 0.8333, 0.1667, 0.0693], ["Ga", 0.0, 0.5, 0.1111], ["Ga", 0.1667, 0.8333, 0.1111], ["Ga", 0.0, 0.0, 0.1111], ["Ga", 0.1667, 0.3333, 0.1111], ["Ga", 0.3333, 0.6667, 0.1111], ["Ga", 0.3333, 0.1667, 0.1111], ["Ga", 0.5, 0.5, 0.1111], ["Ga", 0.6667, 0.8333, 0.1111], ["Ga", 0.5, 0.0, 0.1111], ["Ga", 0.6667, 0.3333, 0.1111], ["Ga", 0.8333, 0.6667, 0.1111], ["Ga", 0.8333, 0.1667, 0.1111], ["N", 0.1667, 0.6667, 0.1248], ["N", 0.3333, 1.0, 0.1248], ["N", 0.1667, 0.1667, 0.1248], ["N", 0.3333, 0.5, 0.1248], ["N", 0.5, 0.8333, 0.1248], ["N", 0.5, 0.3333, 0.1248], ["N", 0.6667, 0.6667, 0.1248], ["N", 0.8333, 1.0, 0.1248], ["N", 0.6667, 0.1667, 0.1248], ["N", 0.8333, 0.5, 0.1248], ["N", 0.0, 0.8333, 0.1248], ["N", 1.0, 0.3333, 0.1248], ["Ga", 0.1667, 0.6667, 0.1667], ["Ga", 0.3333, 1.0, 0.1667], ["Ga", 0.1667, 0.1667, 0.1667], ["Ga", 0.3333, 0.5, 0.1667], ["Ga", 0.5, 0.8333, 0.1667], ["Ga", 0.5, 0.3333, 0.1667], ["Ga", 0.6667, 0.6667, 0.1667], ["Ga", 0.8333, 1.0, 0.1667], ["Ga", 0.6667, 0.1667, 0.1667], ["Ga", 0.8333, 0.5, 0.1667], ["Ga", 0.0, 0.8333, 0.1667], ["Ga", 1.0, 0.3333, 0.1667], ["N", 0.0, 0.5, 0.1804], ["N", 0.1667, 0.8333, 0.1804], ["N", 0.0, 0.0, 0.1804], ["N", 0.1667, 0.3333, 0.1804], ["N", 0.3333, 0.6667, 0.1804], ["N", 0.3333, 0.1667, 0.1804], ["N", 0.5, 0.5, 0.1804], ["N", 0.6667, 0.8333, 0.1804], ["N", 0.5, 0.0, 0.1804], ["N", 0.6667, 0.3333, 0.1804], ["N", 0.8333, 0.6667, 0.1804], ["N", 0.8333, 0.1667, 0.1804], ["Ga", 0.0, 0.5, 0.2223], ["Ga", 0.1667, 0.8333, 0.2223], ["Ga", 0.0, 0.0, 0.2223], ["Ga", 0.1667, 0.3333, 0.2223], ["Ga", 0.3333, 0.6667, 0.2223], ["Ga", 0.3333, 0.1667, 0.2223], ["Ga", 0.5, 0.5, 0.2223], ["Ga", 0.6667, 0.8333, 0.2223], ["Ga", 0.5, 0.0, 0.2223], ["Ga", 0.6667, 0.3333, 0.2223], ["Ga", 0.8333, 0.6667, 0.2223], ["Ga", 0.8333, 0.1667, 0.2223], ["N", 0.1667, 0.6667, 0.236], ["N", 0.3333, 1.0, 0.236], ["N", 0.1667, 0.1667, 0.236], ["N", 0.3333, 0.5, 0.236], ["N", 0.5, 0.8333, 0.236], ["N", 0.5, 0.3333, 0.236], ["N", 0.6667, 0.6667, 0.236], ["N", 0.8333, 1.0, 0.236], ["N", 0.6667, 0.1667, 0.236], ["N", 0.8333, 0.5, 0.236], ["N", 0.0, 0.8333, 0.236], ["N", 1.0, 0.3333, 0.236], ["H", 0.3333, 1.0, 0.2578], ["H", 0.1667, 0.1667, 0.2578], ["H", 0.3333, 0.5, 0.2578], ["H", 0.5, 0.8333, 0.2578], ["H", 0.6667, 0.6667, 0.2578], ["H", 0.6667, 0.1667, 0.2578], ["H", 0.8333, 0.5, 0.2578], ["H", 0.0, 0.8333, 0.2578], ["H", 1.0, 0.3333, 0.2578], ["La", 0.2281, 0.1141, 0.7374], ["Y", 0.1055, 0.1597, 0.6738], ["O", 0.3847, 0.0956, 0.8266], ["Y", 0.6683, 0.9418, 0.8588], ["O", 0.7399, 0.238, 0.9163], ["La", 0.4467, 0.4827, 0.6871], ["O", 0.9609, 0.4122, 0.8414], ["O", 0.0013, 0.5165, 0.963], ["O", 0.8765, 0.1529, 0.8632], ["Y", 0.8151, 0.8452, 0.667], ["O", 0.4969, 0.769, 0.8306], ["O", 0.8695, 0.0294, 0.7844], ["Y", 0.2435, 0.8757, 0.8037], ["O", 0.903, 0.6773, 0.8301], ["O", 0.6776, 0.4111, 0.7768], ["O", 0.9147, 0.3402, 0.7749], ["O", 0.6459, 0.9069, 0.7436], ["O", 0.4535, 0.9373, 0.7811], ["O", 0.8571, 0.6581, 0.957], ["O", 0.3267, 0.9122, 0.915], ["O", 0.449, 0.4517, 0.8239], ["Y", 0.1478, 0.5583, 0.6724], ["O", 0.8959, 0.7232, 0.6381], ["O", 0.5387, 0.9891, 0.9598], ["Y", 0.9035, 0.5128, 0.8009], ["O", 0.9095, 0.2308, 0.9642], ["Y", 0.4577, 0.441, 0.9241], ["O", 0.1524, 0.3258, 0.8205], ["O", 0.5103, 0.5759, 0.9606], ["O", 0.9318, 0.66, 0.7641], ["La", 0.7639, 0.4481, 0.7324], ["Y", 0.1271, 0.4308, 0.9414], ["Y", 0.133, 0.886, 0.6529], ["O", 0.6005, 0.7425, 0.6902], ["Y", 0.2699, 0.2097, 0.818], ["O", 0.2943, 0.4754, 0.9067], ["Y", 0.3165, 0.5731, 0.816], ["O", 0.002, 0.0013, 0.6389], ["O", 0.4684, 0.9904, 0.6381], ["La", 0.0417, 0.6233, 0.8655], ["O", 0.4871, 0.9943, 0.6971], ["La", 0.1383, 0.4542, 0.7455], ["O", 0.6327, 0.3407, 0.6938], ["La", 0.5737, 0.1876, 0.7984], ["O", 0.1754, 0.1302, 0.8628], ["O", 0.6939, 0.0838, 0.8184], ["La", 0.6729, 0.5594, 0.8521], ["O", 0.8101, 0.4892, 0.8854], ["La", 0.7827, 0.4966, 0.6601], ["O", 0.6778, 0.874, 0.6372], ["Y", 0.6281, 0.886, 0.7923], ["O", 0.3894, 0.219, 0.9076], ["Y", 0.5026, 0.1333, 0.9343], ["O", 0.0735, 0.5696, 0.9115], ["O", 0.2274, 0.8998, 0.7478], ["O", 0.9993, 0.5166, 0.713], ["O", 0.8231, 0.6705, 0.6998], ["La", 0.1339, 0.7666, 0.9393], ["Y", 0.3523, 0.0403, 0.8731], ["Y", 0.4796, 0.1583, 0.6694], ["Y", 0.5116, 0.4792, 0.7767], ["O", 0.3236, 0.2322, 0.6945], ["O", 0.9841, 0.5007, 0.64], ["La", 0.489, 0.7743, 0.9347], ["Y", 0.8058, 0.7811, 0.9274], ["O", 0.5594, 0.0675, 0.8739], ["Y", 0.6999, 0.7376, 0.7311], ["O", 0.9977, 0.9707, 0.9577], ["O", 0.2852, 0.6595, 0.961], ["O", 0.6967, 0.895, 0.9036], ["Y", 0.5049, 0.8492, 0.6642], ["O", 0.3661, 0.2439, 0.7748], ["O", 0.0905, 0.9541, 0.6908], ["O", 0.1853, 0.8549, 0.8519], ["O", 0.0984, 0.2378, 0.7295], ["O", 0.1087, 0.979, 0.8065], ["O", 0.6877, 0.3669, 0.8329], ["O", 0.1583, 0.6458, 0.8071], ["Y", 0.0367, 0.7656, 0.7211], ["O", 0.7044, 0.8672, 0.9589], ["Y", 0.8786, 0.0683, 0.7369], ["O", 0.3533, 0.5627, 0.772], ["Y", 0.8999, 0.8321, 0.7894], ["O", 0.5645, 0.513, 0.7309], ["O", 0.6351, 0.6003, 0.9018], ["Y", 0.8131, 0.0957, 0.9296], ["O", 0.2259, 0.3196, 0.9622], ["O", 0.0349, 0.2114, 0.9162], ["O", 0.8845, 0.0395, 0.6904], ["O", 0.6733, 0.7093, 0.7792], ["La", 0.1145, 0.3048, 0.8722], ["Y", 0.755, 0.2754, 0.8674], ["O", 0.1764, 0.7628, 0.6824], ["Y", 0.824, 0.4549, 0.9324], ["O", 0.3196, 0.104, 0.962], ["Y", 0.9213, 0.2112, 0.8116], ["O", 0.1655, 0.343, 0.6454], ["O", 0.6309, 0.3382, 0.9586], ["O", 0.2923, 0.109, 0.64], ["O", 0.9345, 0.9021, 0.7419], ["O", 0.8035, 0.8597, 0.8379], ["O", 0.9959, 0.8323, 0.901], ["La", 0.4085, 0.8519, 0.7344], ["O", 0.6438, 0.2889, 0.6372], ["Y", 0.0092, 0.9108, 0.8551], ["Y", 0.1713, 0.1328, 0.9347], ["O", 0.3331, 0.6706, 0.6417], ["O", 0.5605, 0.5095, 0.642], ["O", 0.2884, 0.5559, 0.7057]]}, "structure_after_r2scan": {"lattice_angstrom": [[9.567, 5.524, 0.0], [-9.567, 5.524, 0.0], [0.0, 0.0, 46.74]], "sites_fractional": [["Ga", 0.9926, 0.4978, 0.6017], ["Ga", 0.1707, 0.8333, 0.5897], ["Ga", 0.0005, 0.008, 0.6009], ["Ga", 0.1692, 0.3368, 0.6063], ["Ga", 0.3341, 0.6665, 0.6032], ["Ga", 0.327, 0.1603, 0.6018], ["Ga", 0.5075, 0.5003, 0.6044], ["Ga", 0.6639, 0.8339, 0.5994], ["Ga", 0.4999, 0.9986, 0.5998], ["Ga", 0.659, 0.3261, 0.5997], ["Ga", 0.8386, 0.6761, 0.6008], ["Ga", 0.833, 0.1671, 0.5935], ["N", 0.1642, 0.6614, 0.5867], ["N", 0.3363, 0.0018, 0.5845], ["N", 0.1669, 0.1726, 0.5877], ["N", 0.3365, 0.5004, 0.5897], ["N", 0.4955, 0.8304, 0.5861], ["N", 0.4932, 0.3284, 0.5872], ["N", 0.6694, 0.6688, 0.587], ["N", 0.8335, 0.0006, 0.5855], ["N", 0.666, 0.1643, 0.585], ["N", 0.8281, 0.5012, 0.5873], ["N", 0.0051, 0.8412, 0.5858], ["N", 0.0024, 0.3356, 0.5878], ["Ga", 0.1671, 0.6629, 0.5442], ["Ga", 0.3366, 0.0036, 0.5433], ["Ga", 0.1675, 0.1689, 0.546], ["Ga", 0.3344, 0.4994, 0.5471], ["Ga", 0.4988, 0.8323, 0.545], ["Ga", 0.4984, 0.3334, 0.5457], ["Ga", 0.6658, 0.6656, 0.5455], ["Ga", 0.8332, 0.9986, 0.5439], ["Ga", 0.6655, 0.1666, 0.5437], ["Ga", 0.8322, 0.5002, 0.5455], ["Ga", 0.9979, 0.8343, 0.5437], ["Ga", 0.0032, 0.3352, 0.5451], ["N", 0.0, 0.5, 0.531], ["N", 0.1667, 0.8333, 0.531], ["N", 0.0, 0.0, 0.531], ["N", 0.1667, 0.3333, 0.531], ["N", 0.3333, 0.6667, 0.531], ["N", 0.3333, 0.1667, 0.531], ["N", 0.5, 0.5, 0.531], ["N", 0.6667, 0.8333, 0.531], ["N", 0.5, 0.0, 0.531], ["N", 0.6667, 0.3333, 0.531], ["N", 0.8333, 0.6667, 0.531], ["N", 0.8333, 0.1667, 0.531], ["Ga", 0.0, 0.5, 0.4892], ["Ga", 0.1667, 0.8333, 0.4892], ["Ga", 0.0, 0.0, 0.4892], ["Ga", 0.1667, 0.3333, 0.4892], ["Ga", 0.3333, 0.6667, 0.4892], ["Ga", 0.3333, 0.1667, 0.4892], ["Ga", 0.5, 0.5, 0.4892], ["Ga", 0.6667, 0.8333, 0.4892], ["Ga", 0.5, 0.0, 0.4892], ["Ga", 0.6667, 0.3333, 0.4892], ["Ga", 0.8333, 0.6667, 0.4892], ["Ga", 0.8333, 0.1667, 0.4892], ["N", 0.1667, 0.6667, 0.4755], ["N", 0.3333, 1.0, 0.4755], ["N", 0.1667, 0.1667, 0.4755], ["N", 0.3333, 0.5, 0.4755], ["N", 0.5, 0.8333, 0.4755], ["N", 0.5, 0.3333, 0.4755], ["N", 0.6667, 0.6667, 0.4755], ["N", 0.8333, 1.0, 0.4755], ["N", 0.6667, 0.1667, 0.4755], ["N", 0.8333, 0.5, 0.4755], ["N", 0.0, 0.8333, 0.4755], ["N", 1.0, 0.3333, 0.4755], ["Ga", 0.1667, 0.6667, 0.4336], ["Ga", 0.3333, 1.0, 0.4336], ["Ga", 0.1667, 0.1667, 0.4336], ["Ga", 0.3333, 0.5, 0.4336], ["Ga", 0.5, 0.8333, 0.4336], ["Ga", 0.5, 0.3333, 0.4336], ["Ga", 0.6667, 0.6667, 0.4336], ["Ga", 0.8333, 1.0, 0.4336], ["Ga", 0.6667, 0.1667, 0.4336], ["Ga", 0.8333, 0.5, 0.4336], ["Ga", 0.0, 0.8333, 0.4336], ["Ga", 1.0, 0.3333, 0.4336], ["N", 0.0, 0.5, 0.4199], ["N", 0.1667, 0.8333, 0.4199], ["N", 0.0, 0.0, 0.4199], ["N", 0.1667, 0.3333, 0.4199], ["N", 0.3333, 0.6667, 0.4199], ["N", 0.3333, 0.1667, 0.4199], ["N", 0.5, 0.5, 0.4199], ["N", 0.6667, 0.8333, 0.4199], ["N", 0.5, 0.0, 0.4199], ["N", 0.6667, 0.3333, 0.4199], ["N", 0.8333, 0.6667, 0.4199], ["N", 0.8333, 0.1667, 0.4199], ["Ga", 0.0, 0.5, 0.378], ["Ga", 0.1667, 0.8333, 0.378], ["Ga", 0.0, 0.0, 0.378], ["Ga", 0.1667, 0.3333, 0.378], ["Ga", 0.3333, 0.6667, 0.378], ["Ga", 0.3333, 0.1667, 0.378], ["Ga", 0.5, 0.5, 0.378], ["Ga", 0.6667, 0.8333, 0.378], ["Ga", 0.5, 0.0, 0.378], ["Ga", 0.6667, 0.3333, 0.378], ["Ga", 0.8333, 0.6667, 0.378], ["Ga", 0.8333, 0.1667, 0.378], ["N", 0.1667, 0.6667, 0.3643], ["N", 0.3333, 1.0, 0.3643], ["N", 0.1667, 0.1667, 0.3643], ["N", 0.3333, 0.5, 0.3643], ["N", 0.5, 0.8333, 0.3643], ["N", 0.5, 0.3333, 0.3643], ["N", 0.6667, 0.6667, 0.3643], ["N", 0.8333, 1.0, 0.3643], ["N", 0.6667, 0.1667, 0.3643], ["N", 0.8333, 0.5, 0.3643], ["N", 0.0, 0.8333, 0.3643], ["N", 1.0, 0.3333, 0.3643], ["H", 0.3333, 1.0, 0.3425], ["H", 0.1667, 0.1667, 0.3425], ["H", 0.3333, 0.5, 0.3425], ["H", 0.5, 0.8333, 0.3425], ["H", 0.6667, 0.6667, 0.3425], ["H", 0.6667, 0.1667, 0.3425], ["H", 0.8333, 0.5, 0.3425], ["H", 0.0, 0.8333, 0.3425], ["H", 1.0, 0.3333, 0.3425], ["Ga", 0.9974, 0.5021, 0.0016], ["Ga", 0.1714, 0.8358, 0.01], ["Ga", 0.9984, 0.9921, 0.9985], ["Ga", 0.177, 0.3301, 0.0006], ["Ga", 0.3301, 0.6605, 0.9996], ["Ga", 0.3335, 0.1661, 0.001], ["Ga", 0.5059, 0.5093, 0.9969], ["Ga", 0.6714, 0.8399, 0.9973], ["Ga", 0.5054, 0.9973, 0.9997], ["Ga", 0.6576, 0.3294, 0.9996], ["Ga", 0.8291, 0.6581, 0.9976], ["Ga", 0.8421, 0.1794, 0.9982], ["N", 0.1684, 0.6668, 0.0152], ["N", 0.3409, 0.0016, 0.015], ["N", 0.163, 0.1583, 0.0142], ["N", 0.3382, 0.5006, 0.0137], ["N", 0.4996, 0.8284, 0.0129], ["N", 0.4962, 0.3378, 0.0135], ["N", 0.673, 0.6734, 0.0125], ["N", 0.8382, 0.0067, 0.0121], ["N", 0.6685, 0.167, 0.0132], ["N", 0.8265, 0.4947, 0.0141], ["N", 0.9974, 0.8256, 0.0137], ["N", 0.0117, 0.3405, 0.0137], ["Ga", 0.1672, 0.6642, 0.0569], ["Ga", 0.3373, 0.0031, 0.0568], ["Ga", 0.1655, 0.1655, 0.0555], ["Ga", 0.3348, 0.4999, 0.0551], ["Ga", 0.5005, 0.8324, 0.0547], ["Ga", 0.5, 0.3355, 0.055], ["Ga", 0.667, 0.6676, 0.0543], ["Ga", 0.8335, 0.0011, 0.0542], ["Ga", 0.6677, 0.1674, 0.0549], ["Ga", 0.8315, 0.4994, 0.0553], ["Ga", 0.9963, 0.8321, 0.0561], ["Ga", 0.0016, 0.3335, 0.0552], ["N", 0.0, 0.5, 0.0693], ["N", 0.1667, 0.8333, 0.0693], ["N", 0.0, 0.0, 0.0693], ["N", 0.1667, 0.3333, 0.0693], ["N", 0.3333, 0.6667, 0.0693], ["N", 0.3333, 0.1667, 0.0693], ["N", 0.5, 0.5, 0.0693], ["N", 0.6667, 0.8333, 0.0693], ["N", 0.5, 0.0, 0.0693], ["N", 0.6667, 0.3333, 0.0693], ["N", 0.8333, 0.6667, 0.0693], ["N", 0.8333, 0.1667, 0.0693], ["Ga", 0.0, 0.5, 0.1111], ["Ga", 0.1667, 0.8333, 0.1111], ["Ga", 0.0, 0.0, 0.1111], ["Ga", 0.1667, 0.3333, 0.1111], ["Ga", 0.3333, 0.6667, 0.1111], ["Ga", 0.3333, 0.1667, 0.1111], ["Ga", 0.5, 0.5, 0.1111], ["Ga", 0.6667, 0.8333, 0.1111], ["Ga", 0.5, 0.0, 0.1111], ["Ga", 0.6667, 0.3333, 0.1111], ["Ga", 0.8333, 0.6667, 0.1111], ["Ga", 0.8333, 0.1667, 0.1111], ["N", 0.1667, 0.6667, 0.1248], ["N", 0.3333, 1.0, 0.1248], ["N", 0.1667, 0.1667, 0.1248], ["N", 0.3333, 0.5, 0.1248], ["N", 0.5, 0.8333, 0.1248], ["N", 0.5, 0.3333, 0.1248], ["N", 0.6667, 0.6667, 0.1248], ["N", 0.8333, 1.0, 0.1248], ["N", 0.6667, 0.1667, 0.1248], ["N", 0.8333, 0.5, 0.1248], ["N", 0.0, 0.8333, 0.1248], ["N", 1.0, 0.3333, 0.1248], ["Ga", 0.1667, 0.6667, 0.1667], ["Ga", 0.3333, 1.0, 0.1667], ["Ga", 0.1667, 0.1667, 0.1667], ["Ga", 0.3333, 0.5, 0.1667], ["Ga", 0.5, 0.8333, 0.1667], ["Ga", 0.5, 0.3333, 0.1667], ["Ga", 0.6667, 0.6667, 0.1667], ["Ga", 0.8333, 1.0, 0.1667], ["Ga", 0.6667, 0.1667, 0.1667], ["Ga", 0.8333, 0.5, 0.1667], ["Ga", 0.0, 0.8333, 0.1667], ["Ga", 1.0, 0.3333, 0.1667], ["N", 0.0, 0.5, 0.1804], ["N", 0.1667, 0.8333, 0.1804], ["N", 0.0, 0.0, 0.1804], ["N", 0.1667, 0.3333, 0.1804], ["N", 0.3333, 0.6667, 0.1804], ["N", 0.3333, 0.1667, 0.1804], ["N", 0.5, 0.5, 0.1804], ["N", 0.6667, 0.8333, 0.1804], ["N", 0.5, 0.0, 0.1804], ["N", 0.6667, 0.3333, 0.1804], ["N", 0.8333, 0.6667, 0.1804], ["N", 0.8333, 0.1667, 0.1804], ["Ga", 0.0, 0.5, 0.2223], ["Ga", 0.1667, 0.8333, 0.2223], ["Ga", 0.0, 0.0, 0.2223], ["Ga", 0.1667, 0.3333, 0.2223], ["Ga", 0.3333, 0.6667, 0.2223], ["Ga", 0.3333, 0.1667, 0.2223], ["Ga", 0.5, 0.5, 0.2223], ["Ga", 0.6667, 0.8333, 0.2223], ["Ga", 0.5, 0.0, 0.2223], ["Ga", 0.6667, 0.3333, 0.2223], ["Ga", 0.8333, 0.6667, 0.2223], ["Ga", 0.8333, 0.1667, 0.2223], ["N", 0.1667, 0.6667, 0.236], ["N", 0.3333, 1.0, 0.236], ["N", 0.1667, 0.1667, 0.236], ["N", 0.3333, 0.5, 0.236], ["N", 0.5, 0.8333, 0.236], ["N", 0.5, 0.3333, 0.236], ["N", 0.6667, 0.6667, 0.236], ["N", 0.8333, 1.0, 0.236], ["N", 0.6667, 0.1667, 0.236], ["N", 0.8333, 0.5, 0.236], ["N", 0.0, 0.8333, 0.236], ["N", 1.0, 0.3333, 0.236], ["H", 0.3333, 1.0, 0.2578], ["H", 0.1667, 0.1667, 0.2578], ["H", 0.3333, 0.5, 0.2578], ["H", 0.5, 0.8333, 0.2578], ["H", 0.6667, 0.6667, 0.2578], ["H", 0.6667, 0.1667, 0.2578], ["H", 0.8333, 0.5, 0.2578], ["H", 0.0, 0.8333, 0.2578], ["H", 1.0, 0.3333, 0.2578], ["La", 0.1867, 0.1028, 0.7378], ["Y", 0.063, 0.1582, 0.6762], ["O", 0.3348, 0.0683, 0.8272], ["Y", 0.6241, 0.9183, 0.8593], ["O", 0.6944, 0.2148, 0.916], ["La", 0.4191, 0.4646, 0.6855], ["O", 0.8945, 0.3783, 0.8395], ["O", 0.9977, 0.5335, 0.9635], ["O", 0.8202, 0.1256, 0.8741], ["Y", 0.7975, 0.8323, 0.669], ["O", 0.452, 0.7488, 0.8307], ["O", 0.8203, 0.017, 0.7831], ["Y", 0.1991, 0.8576, 0.8047], ["O", 0.8514, 0.6557, 0.8305], ["O", 0.6406, 0.4024, 0.7795], ["O", 0.8736, 0.3306, 0.7729], ["O", 0.5976, 0.8843, 0.7435], ["O", 0.4102, 0.9197, 0.7818], ["O", 0.8277, 0.6442, 0.9577], ["O", 0.2793, 0.9085, 0.9182], ["O", 0.3955, 0.4307, 0.824], ["Y", 0.1369, 0.5706, 0.6727], ["O", 0.8864, 0.7199, 0.6391], ["O", 0.5034, 0.9844, 0.9603], ["Y", 0.8701, 0.507, 0.7998], ["O", 0.8722, 0.2385, 0.9609], ["Y", 0.4077, 0.4259, 0.9234], ["O", 0.1005, 0.2998, 0.8218], ["O", 0.5278, 0.556, 0.9586], ["O", 0.8953, 0.6502, 0.7642], ["La", 0.7258, 0.4359, 0.734], ["Y", 0.1021, 0.4272, 0.9412], ["Y", 0.1137, 0.8926, 0.6547], ["O", 0.576, 0.7246, 0.6896], ["Y", 0.2223, 0.1877, 0.8191], ["O", 0.2438, 0.4526, 0.9043], ["Y", 0.2708, 0.5503, 0.8172], ["O", 0.9904, 0.0036, 0.6397], ["O", 0.4886, 0.9985, 0.6378], ["La", 0.9881, 0.5938, 0.8655], ["O", 0.4695, 0.9882, 0.6968], ["La", 0.0984, 0.4384, 0.7435], ["O", 0.6039, 0.3339, 0.6938], ["La", 0.5261, 0.1716, 0.7993], ["O", 0.1277, 0.1036, 0.8641], ["O", 0.6562, 0.0742, 0.8215], ["La", 0.6167, 0.5264, 0.8521], ["O", 0.7629, 0.4615, 0.8871], ["La", 0.7742, 0.4926, 0.662], ["O", 0.6674, 0.8574, 0.6372], ["Y", 0.5832, 0.8708, 0.7927], ["O", 0.3551, 0.2096, 0.9072], ["Y", 0.4757, 0.1352, 0.9349], ["O", 0.0268, 0.5368, 0.9101], ["O", 0.1883, 0.8922, 0.7483], ["O", 0.9664, 0.5157, 0.7114], ["O", 0.7877, 0.654, 0.701], ["La", 0.061, 0.7609, 0.937], ["Y", 0.3071, 0.0217, 0.8742], ["Y", 0.4745, 0.1506, 0.6679], ["Y", 0.4665, 0.4612, 0.7774], ["O", 0.2777, 0.2195, 0.6951], ["O", 0.9757, 0.4977, 0.6401], ["La", 0.4364, 0.7987, 0.9298], ["Y", 0.7217, 0.7282, 0.9293], ["O", 0.5054, 0.028, 0.8774], ["Y", 0.6564, 0.718, 0.7318], ["O", 0.0038, 0.9512, 0.9601], ["O", 0.2884, 0.6346, 0.9608], ["O", 0.6417, 0.8647, 0.904], ["Y", 0.5049, 0.85, 0.665], ["O", 0.3249, 0.2247, 0.7762], ["O", 0.0412, 0.9408, 0.6917], ["O", 0.1359, 0.8323, 0.8542], ["O", 0.048, 0.2181, 0.7278], ["O", 0.0632, 0.9586, 0.8073], ["O", 0.6052, 0.3244, 0.8374], ["O", 0.1111, 0.6259, 0.8095], ["Y", 0.9999, 0.7538, 0.7216], ["O", 0.6818, 0.8674, 0.9582], ["Y", 0.8278, 0.0491, 0.7357], ["O", 0.2992, 0.5325, 0.7732], ["Y", 0.8542, 0.8227, 0.7899], ["O", 0.5244, 0.4926, 0.7318], ["O", 0.575, 0.575, 0.8983], ["Y", 0.783, 0.0812, 0.9255], ["O", 0.2099, 0.3215, 0.9613], ["O", 0.0087, 0.1911, 0.919], ["O", 0.8358, 0.0275, 0.689], ["O", 0.6258, 0.6923, 0.7801], ["La", 0.0624, 0.2766, 0.8736], ["Y", 0.6996, 0.2453, 0.8681], ["O", 0.1592, 0.7701, 0.6845], ["Y", 0.8022, 0.4265, 0.9334], ["O", 0.3151, 0.1293, 0.9633], ["Y", 0.8779, 0.2026, 0.8089], ["O", 0.1567, 0.338, 0.6455], ["O", 0.6212, 0.3214, 0.9612], ["O", 0.2896, 0.0951, 0.6388], ["O", 0.8857, 0.8859, 0.7419], ["O", 0.7691, 0.8621, 0.8357], ["O", 0.927, 0.793, 0.9014], ["La", 0.3678, 0.8434, 0.7335], ["O", 0.6441, 0.2903, 0.6375], ["Y", 0.9598, 0.8854, 0.8561], ["Y", 0.1514, 0.1257, 0.936], ["O", 0.3238, 0.6767, 0.6423], ["O", 0.5496, 0.5015, 0.6422], ["O", 0.2586, 0.5446, 0.706]]}, "definitions": "The barrier for holes is the channel's valence edge less the insulator's, and that for electrons is the insulator's conduction edge less the channel's. By our own rule, the glass's valence edge passes over one filled level for every 20 anions, which in oxides usually puts it 0.2 to 0.7 eV under the highest, and with nitrogen can put it further. Its conduction edge passes over up to as many empty levels that are spread over fewer than ten atoms.", "run_times": ["r²SCAN and HSE06 on the channel's crystal (4 atoms): 11 s on 16 vCPUs (Intel Xeon).", "melt, quench and vibrations of the glass with PET-MAD, 6 runs (100 atoms): 832 to 2,597 s each on 4 vCPUs (AMD EPYC, Intel Xeon).", "r²SCAN relaxation of the glass in the DFT code, 6 runs (100 atoms): 227 to 1,230 s each on 16 vCPUs (AMD EPYC, Intel Xeon).", "levels of the glass in the DFT code, once with HSE06 and twice with dielectric-dependent PBE0, 6 runs (100 atoms): 257 to 432 s each on 16 vCPUs (AMD EPYC, Intel Xeon).", "melt and quench of the insulator on the channel with PET-MAD, 10 runs (277 atoms): 677 to 1,670 s each on 16 vCPUs (AMD EPYC, Intel Xeon).", "r²SCAN relaxation of the stack in the DFT code, 10 runs (367 atoms): 341 to 1,315 s each on 16 vCPUs (Intel Xeon)."]}